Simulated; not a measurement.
{"formula": "AlV3O9", "space_group": "C2/c", "property": "large polarons", "method": {"name": "r²SCAN, by Fröhlich's model and Feynman's solution of it, from the band masses, the Born charges and the vibrations at Γ", "program": "dft", "known_error": "In our tests on six simple semiconductors and halides, the electrons' coupling lay within 20% of the value that follows from measurements in five (listed by Devreese, arXiv:cond-mat/0004497) and was half of it in CuCl (whose measured phonon we took from memory), and holes, edges of d or f bands and compounds of Pb, Bi or Po weren't tested."}, "notes": ["Masses are in electron masses, at the polar phonons' energy from each band edge, and α is the Fröhlich coupling. The model leaves out short-range forces, which can trap a carrier whatever its α.", "Here k is in the reciprocal vectors of the cell that is given.", "The remaining notes are on the crystal's structure and ground state.", "In our tests on thirteen oxides of pentavalent V, the gap in r²SCAN was from 13% narrower than the measured one to 30% wider, and more often wider."], "values": {"electron_frohlich_coupling": 4.5, "electron_polaron_binding_meV": null, "electron_polaron_mass_m_e": null, "hole_frohlich_coupling": null, "hole_polaron_binding_meV": null, "hole_polaron_mass_m_e": null, "mean_longitudinal_polar_phonon_meV": 90}, "structure": {"cell": {"a": 13.834, "b": 6.854, "c": 9.838, "beta": 125.85}, "sites": [["Al", "4c", 0.25, 0.25, 0], ["V", "4e", 0, 0.4858, 0.25], ["V", "8f", 0.1248, 0.1031, 0.1823], ["O", "4a", 0, 0, 0], ["O", "8f", 0.0734, 0.3337, 0.1939], ["O", "8f", 0.1033, 0.3762, 0.9076], ["O", "8f", 0.1693, 0.0355, 0.8476], ["O", "8f", 0.2333, 0.1294, 0.1586]], "relaxed_in": "r²SCAN", "starting_structure": "a calculated one from the Alexandria database"}, "ground_state": {"method": "r²SCAN", "program": "dft", "energy_above_hull_meV_per_atom": 5, "magnetic_order": "none"}, "notes_on_the_results": {"notes": ["ε∞ is 3.71 and ε₀ is 8.69, and 1/ε∞ − 1/ε₀, as a mean over directions, is 0.155. The longitudinal polar modes that screen most lie between 48 and 131 meV.", "Electrons, at the zone-boundary point k = (1, 0, 0): the conductivity mass is 4.9, and α uses ⟨√m⟩² = 5.2. Summed over the polar modes, α is 4.50, and with a mean phonon of 89 meV the length √(ħ/2mω) is 2.9 Å. The polaron is bound by 429 meV, and its mass is 17. The polaron's binding and mass count as no value, and α is rough, since the length is too short for a model that treats the crystal as a continuum.", "Holes, at Γ: the conductivity mass is 5.7, and α uses ⟨√m⟩² = 7.8. Summed over the polar modes, α is 5.46, and with a mean phonon of 90 meV the length √(ħ/2mω) is 2.3 Å. The polaron is bound by 535 meV, and its mass is 140. With the band's anisotropy, the coupling is taken to add to the polaron's mass as α = 7.63 would in a round band. By direction and band, the masses run from about 2.3 to 18 or more, so one mass stands for them only roughly. The polaron's binding and mass are unsure, and α is rough, since the length is too short for a model that treats the crystal as a continuum. None of these numbers for the holes counts as a value, since in r²SCAN another valley at the zone-boundary point k = (1, 0, 0), or a flat stretch of the band, lies within 0.05 eV of their edge, and the model leaves that out."]}, "run_times": {"this_property": ["r²SCAN DFPT Γ-point phonons, permittivity and Born charges with their ground state (26 atoms, 45 k-points, further k-points of its own for the field's response): 61 s on 16 vCPUs (AMD EPYC).", "r²SCAN single point with band energies, 4 runs (26 atoms, 30 k-points): from 7 s (bands at 20 k-points) to 17 s (bands at 105 k-points) on 16 vCPUs (AMD EPYC), summing to 46 s.", "r²SCAN single point with band energies (26 atoms, 30 k-points, bands at 8 k-points): 19 s on 4 vCPUs (AMD EPYC).", "Together these used 30 vCPU-minutes."]}}